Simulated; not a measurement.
{"formula": "Pb3GeSe4", "space_group": "R3m", "property": "effective masses", "method": {"name": "r²SCAN+rVV10 without spin–orbit coupling or phonons, as the bare bands' conductivity masses, averaged over each edge's carriers at 300 K", "program": "The DFT code and BoltzTraP2 26.3.1"}, "notes": ["A carrier's mass is the harmonic mean over directions.", "The distance to the next band is the least at one k-point, among the states within 0.1 eV of the edge.", "Spin–orbit coupling on its heavy atoms can change the masses markedly.", "Coordinates of k are in the reciprocal axes of the conventional cell.", "The remaining notes are on the crystal's structure and ground state.", "The ground state's two gaps alone don't show whether spin–orbit coupling has inverted the bands.", "Without spin–orbit coupling, the gap in r²SCAN+rVV10 of a compound of Pb, Bi or Po can be far wider than the real one, as it is in PbTe and Bi₂Te₃.", "With spin–orbit coupling a gap in r²SCAN+rVV10 is usually too narrow, unless the bands are inverted, so it needn't be nearer the real one than the gap without."], "caution": "Some of these results are doubtful; see the notes after them.", "values": {"electron_mass_mₑ": 0.17, "electron_masses_by_direction_mₑ": {"in the ab plane": 0.17, "along c": 0.18}, "electron_density_of_states_mass_mₑ": 0.16, "effective_density_of_conduction_states_at_300_K_per_cm3": 1.6e+18, "conduction_bottom_at": "zone-boundary point k = (0, 1, 0.5)", "distance_to_the_next_conduction_band_eV": 0.26, "hole_mass_mₑ": 0.33, "hole_masses_by_direction_mₑ": {"in the ab plane": 0.36, "along c": 0.28}, "hole_density_of_states_mass_mₑ": 0.32, "effective_density_of_valence_states_at_300_K_per_cm3": 4.5e+18, "valence_top_at": "zone-boundary point k = (0, 1, 0.5)", "distance_to_the_next_valence_band_eV": 0.22}, "structure": {"cell": {"a": 8.641, "c": 10.487}, "sites": [["Pb", "9b", 0.1667, 0.8333, 0], ["Ge", "3a", 0, 0, 0.6876], ["Se", "3a", 0, 0, 0.1621], ["Se", "9b", 0.1845, 0.8155, 0.4791]], "relaxed_in": "r²SCAN+rVV10", "starting_structure": "a calculated one from the Alexandria database"}, "ground_state": {"method": "r²SCAN+rVV10", "program": "dft", "energy_above_hull_meV_per_atom": 24, "magnetic_order": "none"}, "notes_on_the_results": {"notes": ["Spin–orbit coupling may invert these bands, which would make these masses false."], "on_the_method": {"known_error": "Spin–orbit coupling takes much of this crystal's gap, so these masses can be far off, which our tests don't cover."}}, "run_times": {"this_property": ["r²SCAN+rVV10 single point with band energies (8 atoms, 108 k-points, bands at 35 k-points): 20 s on 4 vCPUs (Intel Xeon).", "r²SCAN+rVV10 single point with band energies, 5 runs (8 atoms, 108 k-points): from 8 s (bands at 320 k-points) to 18 s (bands at 93 k-points) on 16 vCPUs, summing to 66 s.", "BoltzTraP2, band interpolation and Boltzmann transport (8 atoms, 6 bands, 319 irreducible k-points): 14 s on 4 vCPUs (AMD EPYC).", "Together these used 20 vCPU-minutes."]}}